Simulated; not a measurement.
{"formula": "NaCaBi", "space_group": "P-62m", "property": "band gap", "method": {"name": "HSE06, without phonons or spin–orbit coupling, but for the values that name the coupling", "program": "dft", "known_error": "In our tests on 56 compounds of Tl, Pb or Bi, HSE06 without spin–orbit coupling missed the measured gap by 0.5 eV on average, and was usually too wide."}, "notes": ["The change that spin–orbit coupling makes to the gap is from HSE06 made self-consistent with it.", "The gap with the coupling is the one to compare with measurement.", "In our tests on 16 gaps under 4 eV, HSE06 with the coupling was 0.2 eV narrower than measured on average, and it can be 1 eV narrower in an ionic crystal.", "The remaining notes are on the crystal's structure and ground state.", "The ground state's two gaps alone don't show whether spin–orbit coupling has inverted the bands."], "caution": "Some of these results are doubtful; see the notes after them.", "values": {"band_gap_eV": 0.74, "gap_type": "direct", "valence_top_at": "Γ", "conduction_bottom_at": "Γ", "least_direct_gap_eV": 0.74, "band_gap_with_spin_orbit_eV": 0.27, "least_direct_gap_with_spin_orbit_eV": 0.27}, "structure": {"cell": {"a": 8.096, "c": 4.753}, "sites": [["Na", "3f", 0.2434, 0, 0], ["Ca", "3g", 0.5846, 0, 0.5], ["Bi", "1b", 0, 0, 0.5], ["Bi", "2c", "1/3", "2/3", 0]], "relaxed_in": "r²SCAN+rVV10", "starting_structure": "a calculated one, made by putting other elements into a structure from the Materials Project or the Crystallography Open Database and relaxing it with the learned potential PET-OMat"}, "ground_state": {"method": "r²SCAN+rVV10", "program": "dft", "energy_above_hull_meV_per_atom": 0, "band_gap_eV": 0.78, "band_gap_with_spin_orbit_eV": 0.39, "magnetic_order": "none"}, "notes_on_the_results": {"notes": ["In so narrow a gap the coupling may have inverted the bands, which this calculation doesn't check."]}, "run_times": {"this_property": ["HSE06 single point with band energies, 2 runs (9 atoms): 19 s (45 k-points, bands at 3 k-points) and 48 s (96 k-points, bands at 2 k-points) on 16 vCPUs (Intel Xeon).", "HSE06+SOC single point (9 atoms, 45 k-points): 2.7 min on 16 vCPUs (Intel Xeon).", "Together these used 61 vCPU-minutes."]}}